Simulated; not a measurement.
{"material": "amorphous W₆₄Y₃₆", "nominal_atomic_percent": {"W": 64.0, "Y": 36.0}, "how_its_cells_were_made": "The learned potential PET-MAD-S 1.6 cooled 6 melts of about 100 atoms (starting temperature 2500 to 2900 K) at 20 to 22 K/ps, with its pressure corrected to DFT's, to 45% of their starting temperature, and then to 300 K in a few ps. VASP, in r²SCAN at one k-point, without spin, then relaxed each glass's atoms and volume at 0 K. So fast a quench leaves more disorder than a real glass has, and the composition may really crystallise or unmix.", "caution": "Some of these results are doubtful; see the notes after them.", "cell": "Number 1 of 6. One cell's values scatter about the glass's.", "atoms_in_the_cell": {"W": 64, "Y": 36}, "structure": {"method": "A learned potential's quench, relaxed in r²SCAN by VASP.", "cubic_cell_side_angstrom": 12.988, "positions_angstrom": {"W": [[2.03, 1.16, 6.89], [12.33, 8.21, 11.99], [11.77, 12.23, 4.4], [11.21, 10.33, 0.27], [7.57, 5.7, 10.13], [2.89, 7.97, 8.66], [4.33, 3.26, 12.8], [0.0, 8.21, 9.38], [1.12, 5.82, 5.35], [0.69, 11.78, 6.58], [6.26, 5.42, 12.44], [0.05, 3.82, 6.83], [12.77, 10.69, 10.8], [4.41, 1.84, 8.8], [3.25, 12.6, 8.52], [0.62, 10.21, 4.28], [10.87, 12.64, 6.93], [10.29, 2.52, 12.01], [11.39, 9.94, 5.89], [0.44, 8.75, 1.67], [2.73, 10.01, 2.2], [2.17, 8.12, 4.09], [6.75, 3.63, 1.28], [6.34, 12.92, 9.23], [3.59, 6.04, 12.41], [1.18, 6.04, 10.53], [2.23, 12.04, 11.03], [10.62, 8.16, 8.05], [10.23, 6.88, 10.43], [8.22, 8.12, 9.01], [0.76, 6.03, 2.78], [12.02, 6.74, 6.59], [3.43, 5.56, 3.89], [1.02, 10.84, 0.09], [12.43, 3.15, 10.61], [9.56, 4.14, 10.21], [5.2, 1.02, 0.74], [1.49, 5.98, 7.94], [12.38, 1.18, 2.89], [2.51, 4.46, 1.47], [8.25, 12.82, 7.54], [11.04, 9.87, 3.02], [12.34, 7.81, 4.17], [11.72, 5.3, 11.81], [1.51, 3.46, 8.95], [2.95, 7.3, 1.64], [12.91, 11.73, 2.1], [9.25, 3.25, 1.39], [3.4, 7.13, 6.21], [11.93, 5.43, 9.0], [9.36, 10.51, 7.75], [12.63, 1.37, 5.81], [7.82, 10.58, 9.76], [4.72, 0.4, 11.29], [2.67, 1.88, 10.66], [1.73, 10.46, 8.76], [12.0, 10.59, 8.38], [3.8, 11.47, 0.05], [8.97, 5.04, 12.6], [10.31, 9.7, 10.56], [1.61, 3.84, 11.99], [0.85, 6.31, 0.17], [0.8, 8.65, 6.72], [5.03, 5.57, 1.81]], "Y": [[5.31, 8.7, 0.54], [3.51, 3.83, 6.51], [9.92, 12.79, 10.2], [5.55, 7.65, 10.35], [5.27, 11.59, 2.76], [0.21, 0.46, 9.09], [3.32, 10.31, 6.02], [4.72, 10.51, 9.96], [8.32, 9.96, 2.06], [5.36, 8.12, 3.89], [6.53, 4.52, 4.52], [6.44, 10.13, 7.05], [9.28, 5.43, 7.39], [7.2, 2.35, 11.49], [4.35, 2.62, 3.09], [12.52, 0.5, 12.41], [9.14, 8.03, 5.22], [10.03, 12.96, 1.53], [2.22, 1.08, 0.81], [7.29, 1.19, 2.8], [6.06, 6.65, 7.28], [2.12, 12.83, 3.98], [4.24, 4.71, 9.82], [1.26, 3.09, 4.0], [8.44, 8.2, 12.27], [10.67, 2.45, 8.15], [2.39, 8.8, 11.63], [11.23, 4.71, 4.35], [8.01, 6.24, 2.27], [9.75, 1.78, 4.97], [8.68, 11.49, 4.85], [10.93, 6.99, 1.41], [7.07, 11.79, 12.39], [5.32, 0.51, 6.15], [7.18, 2.86, 7.96], [12.27, 3.64, 1.19]]}}, "density": {"method": "The volume that VASP's r²SCAN gave after the learned potential's quench.", "known_error": "Against 31 measured amorphous metals it was 3% high on average, and its root-mean-square error in a change was 9%.", "g_per_cm3": 11.3}, "resistivity": {"method": "Calculated by the Kubo–Greenwood formula, in r²SCAN without spin, by our plane-wave PAW DFT code, at 500 eV on a shifted 3×3×3 mesh. The formula's delta function is broadened to a half-width of 0.1 eV at 1/e of its height. The conductivity is averaged over the axes. The structure is VASP's relaxed one, with no thermal motion, so the temperature enters only by the Fermi function. Spin–orbit coupling, localisation beyond the cell, and a real sample's impurities, voids and surfaces are left out.", "known_error": "It narrowly missed our bar on 93 measured amorphous metals with under 40% of Mn, Fe and Co. It was about 10% low on average, and the root-mean-square error of the logarithm was 26% (32% among films), against 53% for one constant. By a split made afterwards, the 71 that are based on transition metals give 21% against 28%, with 83% of clearly different pairs in the right order, where our bar is 85%. All ten that measure over 300 µΩ cm came out at 0.4 to 0.7 of that. Only one of the 93 held nitrogen, and none was a boride or phosphide of an early transition metal.", "at_300_k_microohm_cm": 172.0, "at_other_broadenings_microohm_cm": {"0.05 eV": 168.0, "0.2 eV": 174.0, "0.4 eV": 172.0}, "notes_on_the_results": {"cautions": ["Among the checked alloys that were calculated at 100 to 200 µΩ cm, one constant did as well as this method (22%), so a small difference from another such alloy may not be real."]}}, "density_of_states": {"method": "Our sums over the same levels, in r²SCAN without spin, by our plane-wave PAW DFT code, each broadened by exp(−x²/s²) with s = 0.15 eV, and counting both spins.", "known_error": "It wasn't checked against measurements. A measured Sommerfeld coefficient is larger than the bare one, by the electrons' coupling to vibrations and spins.", "at_the_fermi_level_per_ev_and_atom": 0.93}, "notes_on_the_results": {"caution": ["Some or all of this alloy's cells have partly unmixed, into domains about as wide as a cell. So the values can depend on the cell's size, and needn't be a uniform glass's."]}, "run_times": ["r²SCAN ground state and Kubo–Greenwood sums in our DFT code (100 atoms): 408 s on 16 vCPUs (AMD EPYC)."]}